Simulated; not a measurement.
{"formula": "RbAg2FeV2O8", "space_group": "P-3", "property": "phonon spectrum", "method": {"name": "harmonic phonons by finite displacements in r²SCAN+U", "program": "The DFT code for the forces and phonopy 4.13 for the interpolation, with our own scripts for the force constants and sums", "known_error": "In our tests of r²SCAN on magnetic insulators, mostly with a U, the highest optical frequency at Γ, without any longitudinal shift, was typically 1% from the measured one and at worst 35% (17 crystals), and the entropy, which lacks the spins' part, up to 22% too low (4)."}, "notes": ["The force constants are from frozen waves at 8 distinct wavevectors, on a superlattice that is at least 10 Å across.", "Its magnetic state has less symmetry than its space group, as has any distortion that comes with it, which can split modes, and where it makes two kinds of one named point, the softer is listed.", "The LO–TO splitting is from Born charges and ε∞ found by perturbation theory with PBEsol+U, on the crystal as relaxed in PBEsol+U, with a U of 3.5 eV on Fe and 2.4 eV on V, so the longitudinal modes and the highest frequency are less sure than the rest.", "The optical frequencies at Γ are without the shift of the longitudinal modes.", "The sums over the modes are given whether or not the crystal survives to each temperature, and leave out anharmonicity, thermal expansion and the spins' part.", "An instability between the calculated wavevectors could be missed, as could a weak one to a uniform strain.", "The Debye temperature is that of a Debye spectrum with the same mean frequency, and can lie far from the usual one, which rests on the sound waves.", "The dispersion's lines are in the reciprocal axes of the conventional cell, and run from Γ up to the wave that doubles the primitive cell. A point with * is interpolated, which is least sure for the lowest branches, and can make a real mode imaginary. At ζ = 0 the longitudinal modes have their shift for that direction. The moments make some equivalent directions unlike. Each line is only one of those, and its indices don't say which.", "The remaining notes are on the crystal's structure and ground state.", "In our tests on oxides, the gap in r²SCAN with a U missed measured ones by 0.5 eV on average, and was about as often too wide as too narrow.", "r²SCAN+U can choose the wrong magnetic order, or give one to a crystal that really has none."], "values": {"has_imaginary_modes": false, "highest_frequency_cm-1": 960, "optical_frequencies_at_gamma_cm-1": [63, 68, 68, 81, 81, 85, 109, 109, 121, 135, 135, 160, 160, 184, 184, 190, 229, 229, 255, 295, 313, 326, 326, 351, 352, 354, 380, 398, 399, 415, 415, 711, 711, 729, 729, 793, 857, 909, 925], "highest_longitudinal_frequency_at_gamma_cm-1": 951, "frequencies_at_zone_boundary_cm-1": {"A": [42, 42, 52, 52, 62, 76, 84, 84, 105, 114, 120, 121, 124, 124, 163, 164, 179, 179, 196, 235, 235, 258, 304, 305, 326, 326, 347, 347, 365, 394, 395, 403, 420, 420, 710, 710, 729, 730, 839, 857, 928, 960], "M": [56, 61, 64, 71, 75, 75, 79, 84, 87, 109, 123, 134, 144, 164, 167, 175, 194, 202, 224, 224, 233, 241, 271, 298, 313, 323, 335, 340, 355, 373, 394, 406, 433, 440, 719, 735, 750, 791, 813, 884, 905, 910], "L": [59, 60, 66, 70, 72, 75, 80, 92, 97, 103, 121, 141, 148, 154, 165, 169, 195, 204, 222, 226, 231, 237, 276, 295, 314, 321, 333, 350, 360, 368, 395, 403, 421, 439, 718, 736, 753, 793, 798, 877, 915, 917]}, "dispersion_cm-1": {"(ζ, 0, 0)": {"ζ = 0": [0, 0, 0, 63, 68, 68, 81, 82, 85, 109, 111, 121, 135, 135, 160, 160, 184, 184, 190, 229, 255, 275, 295, 313, 326, 344, 351, 352, 354, 380, 398, 399, 415, 430, 711, 711, 729, 793, 845, 857, 909, 925], "ζ = 1/4*": [39, 45, 60, 71, 75, 77, 81, 81, 87, 111, 118, 124, 139, 143, 165, 171, 177, 190, 193, 235, 246, 267, 288, 303, 314, 330, 345, 349, 360, 369, 398, 403, 429, 430, 714, 730, 733, 793, 823, 877, 907, 918], "ζ = 1/2": [56, 61, 64, 71, 75, 75, 79, 84, 87, 109, 123, 134, 144, 164, 167, 175, 194, 202, 224, 224, 233, 241, 271, 298, 313, 323, 335, 340, 355, 373, 394, 406, 433, 440, 719, 735, 750, 791, 813, 884, 905, 910]}, "(ζ, ζ, 0)": {"ζ = 0": [0, 0, 0, 63, 68, 68, 81, 82, 85, 109, 111, 121, 135, 135, 160, 160, 184, 184, 190, 229, 255, 275, 295, 313, 326, 344, 351, 352, 354, 380, 398, 399, 415, 430, 711, 711, 729, 793, 845, 857, 909, 925], "ζ = 1/3*": [61, 61, 61, 70, 70, 74, 79, 85, 85, 105, 145, 145, 151, 152, 180, 181, 181, 207, 219, 231, 231, 236, 279, 279, 320, 323, 324, 344, 363, 364, 395, 422, 422, 431, 736, 737, 747, 800, 800, 882, 907, 907], "ζ = 1/2": [56, 61, 64, 71, 75, 75, 79, 84, 87, 109, 123, 134, 144, 164, 167, 175, 194, 202, 224, 224, 233, 241, 271, 298, 313, 323, 335, 340, 355, 373, 394, 406, 433, 440, 719, 735, 750, 791, 813, 884, 905, 910]}, "(0, 0, ζ)": {"ζ = 0": [0, 0, 0, 63, 68, 68, 81, 81, 88, 109, 109, 135, 135, 138, 160, 160, 184, 184, 190, 229, 229, 270, 298, 313, 326, 326, 351, 352, 354, 398, 399, 408, 415, 415, 711, 711, 729, 729, 839, 857, 925, 951], "ζ = 1/4*": [27, 27, 46, 61, 61, 67, 83, 83, 91, 113, 113, 131, 132, 132, 161, 161, 181, 182, 193, 232, 232, 264, 299, 311, 326, 326, 349, 350, 360, 396, 397, 405, 417, 418, 711, 711, 729, 729, 839, 857, 927, 956], "ζ = 1/2": [42, 42, 52, 52, 62, 76, 84, 84, 105, 114, 120, 121, 124, 124, 163, 164, 179, 179, 196, 235, 235, 258, 304, 305, 326, 326, 347, 347, 365, 394, 395, 403, 420, 420, 710, 710, 729, 730, 839, 857, 928, 960]}}, "density_of_states": {"bin_width_cm-1": 50, "percent_of_modes": [1, 20, 11, 11, 8, 6, 9, 8, 7, 0, 0, 0, 0, 0, 7, 3, 2, 2, 5, 0]}, "mean_frequency_cm-1": 327, "mean_frequency_by_element_cm-1": {"Rb": 85, "Ag": 82, "Fe": 231, "V": 406, "O": 411}, "debye_temperature_of_the_mean_frequency_K": 628, "widest_gap_cm-1": 269, "branch_groups": [{"branches": 34, "range_cm-1": [0, 441], "kinetic_energy_percent": {"O": 53, "Ag": 18, "V": 12}}, {"branches": 5, "range_cm-1": [710, 845], "kinetic_energy_percent": {"O": 74, "V": 25}}, {"branches": 1, "range_cm-1": [857, 885], "kinetic_energy_percent": {"O": 84, "V": 16}}, {"branches": 2, "range_cm-1": [905, 960], "kinetic_energy_percent": {"O": 77, "V": 23}}], "zero_point_energy_meV_per_atom": 60.8, "vibrational_free_energy_meV_per_atom": {"50 K": 60, "100 K": 57, "200 K": 43, "298 K": 21, "600 K": -83, "1000 K": -278}, "vibrational_entropy_J_per_K_mol_atoms": {"50 K": 3.0, "100 K": 8.5, "200 K": 18.0, "298 K": 25.2, "600 K": 40.3, "1000 K": 52.5}, "isochoric_heat_capacity_J_per_K_mol_atoms": {"50 K": 5.4, "100 K": 10.7, "200 K": 16.7, "298 K": 19.6, "600 K": 23.1, "1000 K": 24.2}, "isochoric_specific_heat_at_298_K_J_per_g_K": 0.469, "mean_on_site_force_constant_N_per_m": {"Rb": 40, "Ag": 55, "Fe": 205, "V": 736, "O": 221}, "rms_displacement_along_one_axis_at_298_K_Å": {"Rb": 0.12, "Ag": 0.119, "Fe": 0.08, "V": 0.076, "O": 0.108}, "rms_displacement_along_one_axis_at_0_K_Å": {"Rb": 0.05, "Ag": 0.047, "Fe": 0.041, "V": 0.039, "O": 0.063}, "rms_displacement_by_axis_at_298_K_Å": {"Rb": {"c": 0.102, "perpendicular to c": 0.128}, "Ag": {"c": 0.135, "perpendicular to c": 0.11}, "Fe": {"c": 0.088, "perpendicular to c": 0.075}, "V": {"c": 0.081, "perpendicular to c": 0.073}, "O": {"c": 0.112, "perpendicular to c": 0.106}}}, "structure": {"cell": {"a": 5.465, "c": 7.428}, "sites": [["Rb", "1a", 0, 0, 0], ["Ag", "2d", "1/3", "2/3", 0.2673], ["Fe", "1b", 0, 0, 0.5], ["V", "2d", "1/3", "2/3", 0.7304], ["O", "2d", "1/3", "2/3", 0.9534], ["O", "6g", 0.0787, 0.332, 0.6572]], "relaxed_in": "r²SCAN+U (U = 2.5 eV on Fe and 1 eV on V)", "starting_structure": "a calculated one from the Materials Project"}, "ground_state": {"method": "r²SCAN+U", "program": "dft", "energy_above_hull_meV_per_atom": 0, "magnetic_order": "antiferromagnetic"}, "notes_on_the_results": {"notes": ["The zone's boundary is listed only where a wave doubles the cell. The softest mode there has 57% of its kinetic energy on Ag, 18% on O, 15% on V and 10% on Fe, and moves the atoms mostly perpendicular to c. Ag moves furthest.", "The forces are those of its calculated antiferromagnetic order at 0 K."]}, "run_times": {"this_property": ["r²SCAN+U single point, 207 runs (spin-polarised): from 23 s (28 atoms, 72 k-points) to 92 s (56 atoms, 36 k-points) on 16 vCPUs (AMD EPYC), summing to 3.4 h.", "PBEsol+U single point, 2 runs (28 atoms, spin-polarised): 11 s (36 k-points) and 18 s (96 k-points) on 16 vCPUs (AMD EPYC).", "PBEsol+U relaxation (28 atoms, 36 k-points, spin-polarised, 6 steps): 21 s on 16 vCPUs (AMD EPYC).", "PBEsol+U single point with band energies, 3 runs (28 atoms, 96 k-points, spin-polarised): from 28 s (bands at 34 k-points) to 66 s (bands at 117 k-points) on 16 vCPUs (AMD EPYC), summing to 2.4 min.", "PBEsol+U DFPT permittivity and Born charges with their ground state (28 atoms, 45 k-points, further k-points of its own for the field's response, spin-polarised): 1.8 min on 16 vCPUs (AMD EPYC).", "phonopy, phonon spectrum and thermal properties from given force constants (14 atoms): 19 s on 4 vCPUs (Intel Xeon).", "phonopy, phonon density of states from given force constants (14 atoms): 9 s on 4 vCPUs (Intel Xeon).", "phonopy, phonon dispersion from given force constants (14 atoms): 2 s on 4 vCPUs (Intel Xeon).", "Together these used 56 vCPU-hours."]}}